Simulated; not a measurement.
{"formula": "Sr3Bi2", "space_group": "R-3", "property": "relaxed structure and formation energy", "method": {"name": "r²SCAN+rVV10", "program": "dft"}, "notes": ["A learned potential took the relaxation's first steps, and DFT finished it. No distortion of lower symmetry was looked for, except any that an order of spins or orbitals brings, so the crystal may be unstable against one.", "The values with spin–orbit coupling rest on a further run, with no atom moved. All the others leave it out. In our tests on four compounds of Pb, formation energies lay 0.12 eV per atom below measured enthalpies on average without the coupling, and 0.03 below with it.", "The hull is built from a list of measured and predicted phases of these elements, in the same method. Most of those were relaxed by a learned potential and then loosely by DFT, which in a few left the potential's cell as it was.", "Without spin–orbit coupling, which lowers free atoms of Tl, Pb, Bi and Po, the cohesive energy is too high.", "A label such as Sr1 counts that element's sites, in the structure's order.", "The formation energy is relative to fcc Sr (ferromagnetic in r²SCAN+rVV10, unlike the real metal; the moments lower that metal by about 8 meV per Sr atom) and rhombohedral Bi.", "Its two gaps alone don't show whether spin–orbit coupling has inverted the bands."], "caution": "Some of these results are doubtful; see the notes after them.", "structure": {"cell": {"a": 9.886, "c": 21.114}, "sites": [["Sr", "3a", 0, 0, 0], ["Sr", "6c", 0, 0, 0.1802], ["Sr", "18f", 0.0061, 0.2854, 0.4106], ["Bi", "18f", 0.0122, 0.3769, 0.58]], "relaxed_in": "r²SCAN+rVV10", "before_relaxation": {"source": "a guess, made by putting other elements into another crystal's structure, and relaxing or resizing it with learned potentials", "space_group": "R-3", "cell": {"a": 9.96, "c": 21.282}, "sites": [["Sr", "3a", 0, 0, 0], ["Sr", "6c", 0, 0, 0.1797], ["Sr", "18f", 0.0056, 0.286, 0.4101], ["Bi", "18f", 0.0115, 0.3766, 0.5798]]}}, "values": {"formation_energy_eV_per_atom": -1.116, "energy_above_hull_meV_per_atom": 0, "cohesive_energy_eV_per_atom": 3.3, "band_gap_eV": 0.0, "states_at_fermi_level_per_eV_per_atom": 0.003, "unenhanced_sommerfeld_coefficient_mJ_per_K2_per_mol_of_atoms": 0.007, "density_g_per_cm3": 5.69, "volume_Å3_per_atom": 39.72, "magnetic_order": "none", "formation_energy_with_spin_orbit_eV_per_atom": -1.096, "band_gap_with_spin_orbit_eV": 0.21, "dimensions_of_bonding": 3, "is_polar": false, "nearest_neighbours_Å": {"Sr–Bi": 3.3}, "neighbours": {"Sr1": "6 Bi at 3.54 Å and 8 Sr (2 at 3.81 and 6 at 3.97 Å)", "Sr2": "6 Bi (3 at 3.51 and 3 at 3.62 Å) and 4 Sr (1 at 3.81 and 3 at 3.88 Å)", "Sr3": "5 Bi at 3.30 to 3.68 Å and 2 Sr at 3.88 and 3.97 Å", "Bi": "8 Sr at 3.30 to 3.68 Å"}, "lowest_mixture_of_other_formulas": [{"formula": "Sr5Bi3", "space_group": "P6_3/mcm", "share_of_atoms": 0.533, "formation_energy_eV_per_atom": -1.096, "structure_is_from": "the Materials Project"}, {"formula": "Sr4Bi3", "space_group": "Pbam", "share_of_atoms": 0.467, "formation_energy_eV_per_atom": -1.121, "structure_is_by_analogy": true}], "energy_above_that_mixture_meV_per_atom": -9}, "notes_on_the_results": {"notes": ["The states at the Fermi level are averaged over about 0.1 eV. The mesh of k-points doesn't resolve so few, so they and the Sommerfeld coefficient are only rough.", "The Sr₄Bi₃ in the mixture lies 22 meV per atom below a measured form, which is in space group I-43d (COD 4344124).", "Another structure of this formula, one built by analogy with a form of Sr₃P₂, in space group I-42d, lies 16 meV per atom above the crystal.", "The relaxed crystal is itself among the listed phases, one built by analogy with a form of Sr₃Pt₂.", "No moments survive from a start with parallel spins.", "Any gap is under 0.05 eV, as the valence and conduction bands touch or nearly do. They are at most 0.02 eV apart.", "Its bands, in r²SCAN+rVV10, touch or overlap only slightly, and that functional can close a real gap."], "on_the_method": {"known_error": "On compounds with a large volume per atom in our tests, it missed measured formation enthalpies by 0.06 eV per atom and volumes by 1.7% on average. Its competing phases and elements may have used any of our builds. Put on one zero, their energies agreed within 0.13 meV per atom in nine of ten, but about one magnetic run in fifty ended in another state."}}, "run_times": {"relaxation_and_ground_state": ["The learned potential PET-MAD, first guess at the structure, which DFT may not use (15 atoms): 10 s on 4 vCPUs (AMD EPYC).", "r²SCAN+rVV10 single point, 2 runs (15 atoms, 3×3×3 k-mesh, spin-polarised): 5 s (light settings) and 8 s on 16 vCPUs (AMD EPYC).", "r²SCAN+rVV10 single point (15 atoms, 3×3×3 k-mesh, light settings): 9 s on 4 vCPUs (AMD EPYC).", "r²SCAN+rVV10 relaxation, 2 runs (15 atoms): 6 s (4×4×4 k-mesh, 2 steps) and 11 s (50 k-points, 5 steps) on 16 vCPUs (AMD EPYC).", "r²SCAN+rVV10 single point with band energies, 4 runs (15 atoms, 50 k-points): from 8 s (bands at 3 k-points) to 14 s (bands at 40 k-points) on 16 vCPUs (AMD EPYC), summing to 43 s.", "r²SCAN+rVV10 single point with density of states (15 atoms, 50 k-points, 400-point k-mesh for the density of states): 21 s on 16 vCPUs (AMD EPYC).", "r²SCAN+rVV10+SOC single point with density of states (15 atoms, 50 k-points, 400-point k-mesh for the density of states): 6.2 min on 16 vCPUs (AMD EPYC).", "r²SCAN+rVV10+SOC single point with band energies, 2 runs (15 atoms, 50 k-points): 25 s (with a search for the band edges over many further k-points) and 26 s (bands at 8 k-points) on 16 vCPUs (AMD EPYC).", "Together these used 2.3 vCPU-hours."]}}